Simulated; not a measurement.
{"formula": "Ni2Pd2Pt", "space_group": "Immm", "property": "relaxed structure and formation energy", "method": {"name": "r²SCAN", "program": "dft", "known_error": "On magnetic metals in our tests, it missed measured formation enthalpies by 0.08 eV per atom and volumes by 2% on average. Its competing phases and elements may have used any of our builds. Put on one zero, their energies agreed within 0.13 meV per atom in nine of ten, but about one magnetic run in fifty ended in another state."}, "notes": ["A learned potential took the relaxation's first steps, and DFT finished it. No distortion of lower symmetry was looked for, except any that an order of spins or orbitals brings, so the crystal may be unstable against one.", "The values with spin–orbit coupling rest on a further run, with no atom moved and the spins started along c. All the others leave it out.", "The hull is built from a list of measured and predicted phases of these elements, in the same method. Most of those were relaxed by a learned potential and then loosely by DFT, which in a few left the potential's cell as it was.", "In our tests the cohesive energies of 22 transition metals missed by 0.4 eV per atom on average, and a compound carries its elements' errors in proportion.", "The states at the Fermi level are averaged over about 0.1 eV.", "The formation energy is relative to ferromagnetic fcc Ni, fcc Pd (ferromagnetic in r²SCAN, unlike the real metal; the moments lower that metal by about 10 meV per Pd atom) and fcc Pt.", "Our list of phases has no other structure of this formula, so none was compared.", "r²SCAN can give a metal moments that are too large, or that the real one lacks, and can choose the wrong order."], "values": {"formation_energy_eV_per_atom": -0.039, "energy_above_hull_meV_per_atom": 28, "cohesive_energy_eV_per_atom": 4.68, "band_gap_eV": 0.0, "states_at_fermi_level_per_eV_per_atom": 1.07, "unenhanced_sommerfeld_coefficient_mJ_per_K2_per_mol_of_atoms": 2.51, "density_g_per_cm3": 12.98, "volume_Å3_per_atom": 13.45, "magnetic_order": "ferromagnetic", "kind_of_order_is_decided_in_this_method": true, "net_moment_μB_per_formula_unit": 2.79, "formation_energy_with_spin_orbit_eV_per_atom": -0.036, "band_gap_with_spin_orbit_eV": 0.0, "states_at_fermi_level_with_spin_orbit_per_eV_per_atom": 1.1, "dimensions_of_bonding": 3, "is_polar": false, "nearest_neighbours_Å": {"Ni–Pt": 2.62, "Ni–Pd": 2.63}, "neighbours": {"Ni": "4 Pt at 2.62 Å, 5 Pd (4 at 2.63 and 1 at 2.86 Å) and 3 Ni (1 at 2.66 and 2 at 2.72 Å) [cuboctahedron]", "Pd": "5 Ni (4 at 2.63 and 1 at 2.86 Å), 1 Pt at 2.67 Å and 6 Pd at 2.72 Å [cuboctahedron]", "Pt": "8 Ni at 2.62 Å, 2 Pd at 2.67 Å and 2 Pt at 2.72 Å [cuboctahedron]"}, "lowest_mixture_of_other_formulas": [{"formula": "NiPd3", "space_group": "P4/mmm", "share_of_atoms": 0.533, "formation_energy_eV_per_atom": -0.023, "structure_is_by_analogy": true}, {"formula": "NiPt", "space_group": "P4/mmm", "share_of_atoms": 0.333, "formation_energy_eV_per_atom": -0.132, "structure_is_from": "the Materials Project"}, {"formula": "Ni3Pt", "space_group": "Pm-3m", "share_of_atoms": 0.133, "formation_energy_eV_per_atom": -0.09, "structure_is_from": "the Materials Project"}], "energy_above_that_mixture_meV_per_atom": 28}, "structure": {"cell": {"a": 2.721, "b": 3.604, "c": 13.711}, "sites": [["Ni", "4i", 0, 0, 0.4032], ["Pd", "4i", 0, 0, 0.1949], ["Pt", "2a", 0, 0, 0]], "relaxed_in": "r²SCAN", "before_relaxation": {"source": "a calculated one from the Alexandria database", "space_group": "Immm", "cell": {"a": 2.728, "b": 3.68, "c": 13.78}, "sites": [["Ni", "4i", 0, 0, 0.4039], ["Pd", "4i", 0, 0, 0.1956], ["Pt", "2a", 0, 0, 0]]}}, "run_times": {"relaxation_and_ground_state": ["The learned potential PET-OMat, first guess at the structure, which DFT may not use (5 atoms): 8 s on 4 vCPUs (Intel Xeon).", "r²SCAN single point, 11 runs: from 10 s (5 atoms, 640 k-points, light settings) to 35 s (5 atoms, 1,280 k-points, spin-polarised) on 4 vCPUs (AMD EPYC), summing to 3.3 min.", "r²SCAN single point, 10 runs (spin-polarised): from 6 s (10 atoms, 400 k-points, light settings) to 31 s (20 atoms, 240 k-points, light settings) on 16 vCPUs (AMD EPYC), summing to 2.9 min.", "r²SCAN relaxation, 3 runs (spin-polarised): from 11 s (5 atoms, 560 k-points, 5 steps) to 52 s (10 atoms, 375 k-points, 9 steps) on 16 vCPUs (AMD EPYC), summing to 78 s.", "r²SCAN single point with band energies (5 atoms, 1,280 k-points, bands at 535 k-points, spin-polarised): 24 s on 16 vCPUs (AMD EPYC).", "r²SCAN single point with density of states (5 atoms, 384 k-points, 3,072-point k-mesh for the density of states, spin-polarised): 13 s on 16 vCPUs (AMD EPYC).", "r²SCAN+SOC single point with density of states (5 atoms, 384 k-points, 3,072-point k-mesh for the density of states): 30 s on 16 vCPUs (AMD EPYC).", "Together these used 98 vCPU-minutes."]}}